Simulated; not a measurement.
{"formula": "SrPd2InGa", "space_group": "P4/nmm", "property": "electric field gradients and quadrupole couplings", "method": {"name": "r²SCAN", "program": "dft", "known_error": "In our tests on 74 crystals, 83 quadrupole couplings of various elements lay typically 10% from the measured ones, and within 25% four times in five, though small ones can be far off."}, "notes": ["The gradients are for atoms at rest. Vzz is the tensor's principal value of largest size. A coupling is the size of eQVzz/h, for the isotope's tabulated quadrupole moment Q (Stone, IAEA, INDC(NDS)-0833, 2021). A site's number counts its element's sites in the structure's order.", "Spin–orbit coupling is left out, which can move the gradients at and beside In. In our tests it moved some heavy elements' by next to nothing, and Bi's in Bi₂Se₃ by over half."], "caution": "Some of these results are doubtful; see the notes after them.", "values": {"sites": {"Sr": {"Vzz_1e21_V_per_m2": 1.67, "asymmetry": 0.0, "isotope": "87Sr", "quadrupole_coupling_size_MHz": 12.3, "highest_NQR_line_MHz": 2.05}, "Pd1": {"Vzz_1e21_V_per_m2": null}, "Pd2": {"Vzz_1e21_V_per_m2": null}, "In": {"Vzz_1e21_V_per_m2": -3.47, "asymmetry": 0.0, "isotope": "115In", "quadrupole_coupling_size_MHz": 64.7, "highest_NQR_line_MHz": 10.8}, "Ga": {"Vzz_1e21_V_per_m2": -3.0, "asymmetry": 0.0, "Vzz_axis": "along c (towards a neighbouring Pd)", "isotope": "69Ga", "quadrupole_coupling_size_MHz": 12.4, "highest_NQR_line_MHz": 6.21}}}, "structure": {"origin_choice": 2, "cell": {"a": 4.501, "c": 10.588}, "sites": [["Sr", "2c", 0.25, 0.25, 0.233], ["Pd", "2a", 0.75, 0.25, 0], ["Pd", "2c", 0.25, 0.25, 0.652], ["In", "2b", 0.75, 0.25, 0.5], ["Ga", "2c", 0.25, 0.25, 0.8891]], "relaxed_in": "r²SCAN", "starting_structure": "a calculated one from the Open Quantum Materials Database"}, "ground_state": {"method": "r²SCAN", "program": "dft", "energy_above_hull_meV_per_atom": 20, "magnetic_order": "none"}, "notes_on_the_results": {"notes": ["In 10²¹ V/m², Vzz comes out as +7.66 (asymmetry 0.00) at Pd1 and −2.84 (asymmetry 0.00) at Pd2. That isn't given as a value, since it's what is left of large parts that cancel, on which our codes have disagreed.", "By Löwdin's projections, Ga's p orbital along the axis of Vzz holds 0.78 electrons, and the two across it 0.72 each on average. These counts move charge from anions to cations, so they compare only between sites with like neighbours, and to about 0.03 electron. So small an imbalance says little about the gradient.", "At Sr and In, a coarser mesh of k-points may change the gradient by up to a quarter, or by 0.04 × 10²¹ V/m² where it is small."]}, "run_times": {"this_property": ["r²SCAN single point with electric field gradients (10 atoms, 1,960 k-points): 13 s on 16 vCPUs (AMD EPYC).", "r²SCAN single point with electric field gradients (10 atoms, 864 k-points): 24 s on 4 vCPUs (AMD EPYC).", "r²SCAN single point (10 atoms, 384 k-points): 18 s on 4 vCPUs (AMD EPYC).", "Together these used 6.3 vCPU-minutes."]}}